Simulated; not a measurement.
{"formula": "Mo5As4", "space_group": "I4/m", "property": "shifts of the vibrations at Γ with pressure", "method": {"name": "harmonic modes at Γ, from force constants by perturbation theory in r²SCAN, in cells with 2% less and more volume, with the shape and atoms relaxed", "program": "The DFT code, with our own scripts for the modes and their slopes", "known_error": "In our only test on a metal, Sb, the slope was nearly twice the measured one, while in 14 insulators without moments, half of 62 measured slopes, all under 10 cm⁻¹ per GPa, were met within 0.4."}, "notes": ["A Grüneisen parameter is −d ln ν/d ln V, and a slope is that times the frequency over the bulk modulus, both at zero pressure and 0 K.", "In our tests, two codes' Grüneisen parameters differed by up to 0.15 for lines above 170 cm⁻¹, and mostly by up to 0.4 for those from 90 to 150, and none under 90 was compared. For a line near 90 cm⁻¹ that pressure softens fast, they were −5.9 and −4.4.", "In our tests on 20 non-magnetic metals in r²SCAN, 1.5 times the k-points along each axis changed the highest line's Grüneisen parameter by 3% or less in 18, and by 10 and 14% in the other two.", "The k-points can move a metal's low modes far: in our tests a denser mesh raised one by half in one metal, and made a large imaginary one real in another."], "caution": "Some of these results are doubtful; see the notes after them.", "values": {"highest_mode_slope_cm-1_per_GPa": 3.1, "highest_mode_gruneisen_parameter": 1.52, "least_gruneisen_parameter_of_modes_from_50_cm-1": 0.1, "modes": [{"frequency_cm-1": 119, "symmetry": "Bg", "allowed_in": "Raman", "gruneisen_parameter": 0.1, "slope_cm-1_per_GPa": 0.1, "kinetic_energy_and_motion": "As 72%, Mo 28%"}, {"frequency_cm-1": 136, "symmetry": "Eg", "allowed_in": "Raman", "gruneisen_parameter": 1.0, "slope_cm-1_per_GPa": 0.8, "kinetic_energy_and_motion": "As 56%, Mo 44%"}, {"frequency_cm-1": 139, "symmetry": "Ag", "allowed_in": "Raman", "gruneisen_parameter": 1.8, "slope_cm-1_per_GPa": 1.6, "kinetic_energy_and_motion": "Mo 58%, As 42%"}, {"frequency_cm-1": 150, "symmetry": "Au", "allowed_in": "infrared", "gruneisen_parameter": 1.8, "slope_cm-1_per_GPa": 1.7, "kinetic_energy_and_motion": "Mo 75%, As 25%"}, {"frequency_cm-1": 157, "symmetry": "Bu", "allowed_in": "neither Raman nor infrared", "gruneisen_parameter": 1.4, "slope_cm-1_per_GPa": 1.4, "kinetic_energy_and_motion": "Mo 86%"}, {"frequency_cm-1": 162, "symmetry": "Eu", "allowed_in": "infrared", "gruneisen_parameter": 1.1, "slope_cm-1_per_GPa": 1.1, "kinetic_energy_and_motion": "Mo 57%, As 43%"}, {"frequency_cm-1": 195, "symmetry": "Ag", "allowed_in": "Raman", "gruneisen_parameter": 1.37, "slope_cm-1_per_GPa": 1.7, "kinetic_energy_and_motion": "As 89%; stretches Mo–As"}, {"frequency_cm-1": 198, "symmetry": "Bg", "allowed_in": "Raman", "gruneisen_parameter": 1.14, "slope_cm-1_per_GPa": 1.4, "kinetic_energy_and_motion": "Mo 56%, As 44%"}, {"frequency_cm-1": 204, "symmetry": "Bu", "allowed_in": "neither Raman nor infrared", "gruneisen_parameter": 1.47, "slope_cm-1_per_GPa": 1.9, "kinetic_energy_and_motion": "As 86%"}, {"frequency_cm-1": 207, "symmetry": "Eu", "allowed_in": "infrared", "gruneisen_parameter": 1.33, "slope_cm-1_per_GPa": 1.7, "kinetic_energy_and_motion": "Mo 75%, As 25%"}, {"frequency_cm-1": 226, "symmetry": "Eg", "allowed_in": "Raman", "gruneisen_parameter": 1.6, "slope_cm-1_per_GPa": 2.3, "kinetic_energy_and_motion": "Mo 56%, As 44%; stretches Mo–As"}, {"frequency_cm-1": 229, "symmetry": "Au", "allowed_in": "infrared", "gruneisen_parameter": 1.7, "slope_cm-1_per_GPa": 2.4, "kinetic_energy_and_motion": "Mo 63%, As 37%; stretches Mo–As"}, {"frequency_cm-1": 230, "symmetry": "Ag", "allowed_in": "Raman", "gruneisen_parameter": 1.19, "slope_cm-1_per_GPa": 1.7, "kinetic_energy_and_motion": "Mo 94%"}, {"frequency_cm-1": 241, "symmetry": "Bg", "allowed_in": "Raman", "gruneisen_parameter": 1.87, "slope_cm-1_per_GPa": 2.8, "kinetic_energy_and_motion": "Mo 72%, As 28%"}, {"frequency_cm-1": 251, "symmetry": "Eu", "allowed_in": "infrared", "gruneisen_parameter": 1.31, "slope_cm-1_per_GPa": 2.0, "kinetic_energy_and_motion": "Mo 72%, As 28%; stretches Mo–As"}, {"frequency_cm-1": 293, "symmetry": "Ag", "allowed_in": "Raman", "gruneisen_parameter": 1.87, "slope_cm-1_per_GPa": 3.4, "kinetic_energy_and_motion": "As 63%, Mo 37%; stretches Mo–As"}, {"frequency_cm-1": 301, "symmetry": "Eu", "allowed_in": "infrared", "gruneisen_parameter": 1.7, "slope_cm-1_per_GPa": 3.2, "kinetic_energy_and_motion": "As 66%, Mo 34%; stretches Mo–As"}, {"frequency_cm-1": 323, "symmetry": "Bg", "allowed_in": "Raman", "gruneisen_parameter": 1.52, "slope_cm-1_per_GPa": 3.1, "kinetic_energy_and_motion": "As 57%, Mo 43%; stretches Mo–As"}], "bulk_modulus_GPa": 161, "percent_change_of_axes_for_1_percent_of_volume": {"a": 0.31, "c": 0.38}}, "structure": {"cell": {"a": 9.619, "c": 3.296}, "sites": [["Mo", "2a", 0, 0, 0], ["Mo", "8h", 0.2989, 0.38, 0], ["As", "8h", 0.0579, 0.2847, 0]], "relaxed_in": "r²SCAN", "starting_structure": "a calculated one from the Materials Project"}, "ground_state": {"method": "r²SCAN", "program": "dft", "energy_above_hull_meV_per_atom": 0, "magnetic_order": "none"}, "notes_on_the_results": {"notes": ["If it's really a metal, free electrons largely hide the infrared lines.", "A separate calculation of its harmonic spectrum, by frozen waves, found no imaginary mode at its own wavevectors.", "The remaining notes are on the crystal's structure and ground state.", "Learned potentials relaxed some other structures of this formula and put them higher, and DFT didn't calculate them, so one may still be lower."]}, "run_times": {"this_property": ["r²SCAN relaxation in a fixed cell, 5 runs (9 atoms, 625 k-points): from 10 s (1 step) to 23 s (5 steps) on 16 vCPUs (AMD EPYC), summing to 80 s.", "r²SCAN DFPT Γ-point phonons with their ground state, 3 runs (9 atoms, 625 k-points): 37 to 43 min each on 16 vCPUs (AMD EPYC), summing to 2.0 h.", "Together these used 33 vCPU-hours."]}}